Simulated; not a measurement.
{"formula": "LiThNSe", "space_group": "R-3m", "property": "band gap", "method": {"name": "HSE06, without phonons or spin–orbit coupling, but for the values that name the coupling", "program": "dft", "known_error": "In our tests on 150 semiconductors to which it gave 1 to 4 eV, HSE06 missed the measured gap by 0.3 eV on average, and was up to about 1 eV too narrow in ionic ones."}, "notes": ["HSE06's band edges were sought on its k-mesh, at points where the ground state's bands lie at or near their edges, and where its own levels pointed to a narrower gap. So a place that symmetry doesn't fix is usually taken from those bands, and is only rough.", "The change that spin–orbit coupling makes to the gap is from HSE06 made self-consistent with it.", "In our tests on 16 gaps under 4 eV, HSE06 with the coupling was 0.2 eV narrower than measured on average, and it can be 1 eV narrower in an ionic crystal.", "Coordinates of k are in the reciprocal axes of the conventional cell."], "structure": {"cell": {"a": 4.076, "c": 31.925}, "sites": [["Li", "6c", 0, 0, 0.1944], ["Th", "6c", 0, 0, 0.3788], ["N", "6c", 0, 0, 0.305], ["Se", "6c", 0, 0, 0.1123]], "relaxed_in": "r²SCAN", "starting_structure": "a calculated one from the Alexandria database"}, "values": {"band_gap_eV": 2.73, "gap_type": "indirect", "valence_top_at": "near k = (0.33, 0.33, 0.01)", "conduction_bottom_at": "Γ", "least_direct_gap_eV": 2.91, "least_direct_gap_at": "Γ", "band_gap_with_spin_orbit_eV": 2.65, "least_direct_gap_with_spin_orbit_eV": 2.85}, "ground_state": {"method": "r²SCAN", "program": "dft", "energy_above_hull_meV_per_atom": 4, "band_gap_eV": 2.06, "band_gap_with_spin_orbit_eV": 2.0, "magnetic_order": "none"}, "run_times": {"this_property": ["HSE06 single point with band energies, 2 runs (8 atoms): 12 s (32 k-points, bands at 1 k-point) and 29 s (100 k-points, bands at 3 k-points) on 16 vCPUs (Intel Xeon).", "HSE06+SOC single point with band energies (8 atoms, 32 k-points, bands at 1 k-point): 86 s on 16 vCPUs (Intel Xeon).", "Together these used 34 vCPU-minutes."]}}